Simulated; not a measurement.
{"formula": "BaAu3Ge", "space_group": "P4/nmm", "property": "phonon spectrum", "method": {"name": "harmonic phonons by finite displacements in r²SCAN", "program": "Our DFT code for the forces and phonopy 4.13 for the interpolation, with our own scripts for the force constants and sums", "known_error": "In our tests of r²SCAN, 11 of 136 crystals with a measured structure had an imaginary mode, and in 7 crystals whose lowest mode was at 20i to 73i cm⁻¹, VASP's lay within 9 cm⁻¹ of it."}, "notes": ["The force constants are from frozen waves at 6 distinct wavevectors, on a superlattice that is at least 10 Å across. The softest waves were calculated again with more k-points.", "The electrons are smeared by 0.15 eV, which weakens any anomaly that comes from the Fermi surface.", "The zone's boundary is listed only where a wave doubles the cell.", "In a metal an imaginary mode can depend on the functional: in our test on a compound without moments, one of about 70i cm⁻¹ in r²SCAN was a real 75 in PBEsol.", "The k-points can move a metal's low modes far: in our tests a denser mesh raised one by half in one metal, and made a large imaginary one real in another.", "The dispersion's lines are in the reciprocal axes of the conventional cell, and run from Γ up to the wave that doubles the primitive cell. A point with * is interpolated, which is least sure for the lowest branches, and can make a real mode imaginary.", "A negative frequency is an imaginary one.", "The values leave out spin–orbit coupling."], "caution": "Some of these results are doubtful; see the notes after them.", "values": {"has_imaginary_modes": true, "most_imaginary_frequency_cm-1": -7, "most_imaginary_at": "Z", "highest_frequency_cm-1": 204, "optical_frequencies_at_gamma_cm-1": [12, 12, 36, 47, 52, 52, 59, 60, 60, 73, 76, 77, 77, 79, 92, 93, 94, 94, 95, 95, 99, 164, 164, 183, 183, 196, 204], "frequencies_at_zone_boundary_cm-1": {"Z": [-7, 16, 16, 42, 42, 43, 43, 44, 47, 50, 50, 61, 68, 68, 70, 79, 84, 90, 90, 92, 92, 103, 103, 129, 160, 160, 178, 178, 189, 194], "A": [12, 12, 37, 37, 39, 39, 49, 49, 54, 54, 56, 56, 63, 63, 80, 80, 85, 85, 88, 88, 91, 91, 121, 121, 158, 158, 175, 175, 193, 193], "R": [17, 17, 30, 30, 32, 32, 42, 42, 52, 52, 62, 62, 68, 68, 69, 69, 84, 84, 87, 87, 98, 98, 113, 113, 171, 171, 172, 172, 192, 192], "X": [29, 29, 30, 30, 40, 40, 45, 45, 56, 56, 61, 61, 70, 70, 78, 78, 78, 78, 89, 89, 91, 91, 95, 95, 174, 174, 174, 174, 201, 201], "M": [31, 31, 31, 31, 31, 31, 43, 43, 56, 56, 65, 65, 65, 65, 79, 79, 84, 84, 88, 88, 92, 92, 102, 102, 162, 162, 180, 180, 201, 201]}, "dispersion_cm-1": {"(ζ, 0, 0)": {"ζ = 0": [0, 0, 0, 12, 12, 36, 47, 52, 52, 59, 60, 60, 73, 76, 77, 77, 79, 92, 93, 94, 94, 95, 95, 99, 164, 164, 183, 183, 196, 204], "ζ = 1/4*": [17, 19, 20, 27, 35, 35, 41, 51, 54, 56, 60, 61, 70, 76, 77, 79, 81, 82, 86, 92, 93, 94, 96, 99, 167, 167, 181, 181, 198, 203], "ζ = 1/2": [29, 29, 30, 30, 40, 40, 45, 45, 56, 56, 61, 61, 70, 70, 78, 78, 78, 78, 89, 89, 91, 91, 95, 95, 174, 174, 174, 174, 201, 201]}, "(ζ, ζ, 0)": {"ζ = 0": [0, 0, 0, 12, 12, 36, 47, 52, 52, 59, 60, 60, 73, 76, 77, 77, 79, 92, 93, 94, 94, 95, 95, 99, 164, 164, 183, 183, 196, 204], "ζ = 1/4*": [21, 22, 25, 28, 34, 38, 47, 50, 53, 59, 59, 59, 68, 72, 74, 80, 83, 84, 88, 89, 92, 93, 93, 102, 162, 174, 175, 182, 199, 203], "ζ = 1/2": [31, 31, 31, 31, 31, 31, 43, 43, 56, 56, 65, 65, 65, 65, 79, 79, 84, 84, 88, 88, 92, 92, 102, 102, 162, 162, 180, 180, 201, 201]}, "(0, 0, ζ)": {"ζ = 0": [0, 0, 0, 12, 12, 36, 47, 52, 52, 59, 60, 60, 73, 76, 77, 77, 79, 92, 93, 94, 94, 95, 95, 99, 164, 164, 183, 183, 196, 204], "ζ = 1/4*": [14, 14, 24, 24, 24, 45, 47, 50, 50, 55, 56, 56, 60, 72, 72, 78, 82, 91, 91, 92, 97, 100, 100, 114, 162, 162, 180, 180, 193, 200], "ζ = 1/2": [-7, 16, 16, 42, 42, 43, 43, 44, 47, 50, 50, 61, 68, 68, 70, 79, 84, 90, 90, 92, 92, 103, 103, 129, 160, 160, 178, 178, 189, 194]}}, "density_of_states": {"bin_width_cm-1": 20, "percent_of_modes": [4, 15, 17, 18, 20, 5, 1, 0, 12, 6, 1], "percent_imaginary": "<0.1"}, "mean_frequency_cm-1": null, "zero_point_energy_meV_per_atom": null, "vibrational_entropy_J_per_K_mol_atoms": null, "isochoric_heat_capacity_J_per_K_mol_atoms": null}, "structure": {"origin_choice": 2, "cell": {"a": 6.538, "c": 5.498}, "sites": [["Ba", "2a", 0.75, 0.25, 0], ["Au", "2c", 0.25, 0.25, 0.1764], ["Au", "4e", 0, 0, 0.5], ["Ge", "2c", 0.25, 0.25, 0.7145]], "relaxed_in": "r²SCAN", "starting_structure": "a calculated one from the Materials Cloud three-dimensional crystals database, as copied in the data set Massive Atomic Diversity"}, "ground_state": {"method": "r²SCAN", "program": "our DFT code", "energy_above_hull_meV_per_atom": 0, "magnetic_order": "none"}, "notes_on_the_results": {"notes": ["There are imaginary modes at 1 of the 6 wavevectors that were calculated. The lowest calculated mode is 7i cm⁻¹ at Z. It has 83% of its kinetic energy on Au and 17% on Ba, and moves the atoms mostly perpendicular to c. Au moves furthest. So the crystal, as calculated, would probably distort at 0 K, unless zero-point motion prevents it. Heat can make such a structure stable, which harmonic phonons can't show.", "The sums over the modes don't count as values, since they need every mode to be real. With every imaginary mode taken as a real one of the same size, the sums over the zone give a mean frequency of 87 cm⁻¹, a zero-point energy of 16.1 meV per atom, and at 298 K an entropy of 51.9 and a heat capacity of 24.5 J/(K·mol of atoms). The lowest gap in the spectrum runs from 129 to 158 cm⁻¹."]}, "run_times": {"this_property": ["Our DFT code, r²SCAN single point (10 atoms, 384 k-points): 33 s on 4 vCPUs (AMD EPYC).", "Our DFT code, r²SCAN single point, 43 runs: from 19 s (10 atoms, 384 k-points) to 3.0 min (20 atoms, 432 k-points) on 16 vCPUs (AMD EPYC), summing to 59 min.", "phonopy, phonon spectrum and thermal properties from given force constants (10 atoms): 2 s on 4 vCPUs (AMD EPYC).", "phonopy, phonon density of states from given force constants (10 atoms): 2 s on 4 vCPUs (AMD EPYC).", "phonopy, phonon dispersion from given force constants (10 atoms): 1 s on 4 vCPUs (AMD EPYC).", "Together these used 16 vCPU-hours."]}}